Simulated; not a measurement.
{"formula": "ZrAl7", "space_group": "Fm-3m", "property": "plasma frequency and Fermi velocity", "method": {"name": "r²SCAN", "program": "The DFT code and BoltzTraP2 26.3.1", "known_error": "In our tests on 28 metals, its plasma frequencies missed the measured ones by 13% in the median and were mostly too high, most of all in the magnets Fe and FeSn, at 1.7 and 2.6 times the measured."}, "notes": ["BoltzTraP2 interpolated the bands from 2456 irreducible k-points. The sums over the Fermi surface are at 300 K, without spin–orbit coupling. The plasma frequency is Drude's, unscreened. All electrons are taken to have one mean free path λ, which isn't calculated. Correlations that make electrons heavier are left out."], "values": {"plasma_frequency_eV": 6.58, "rms_fermi_velocity_1e5_m_per_s": 7.82, "resistivity_times_mean_free_path_1e-16_ohm_m2": 9.77}, "structure": {"cell": {"a": 8.134}, "sites": [["Zr", "4a", 0, 0, 0], ["Al", "4b", 0.5, 0.5, 0.5], ["Al", "24d", 0, 0.25, 0.25]], "relaxed_in": "r²SCAN", "starting_structure": "a calculated one from the Alexandria database"}, "ground_state": {"method": "r²SCAN", "program": "dft", "energy_above_hull_meV_per_atom": 88, "magnetic_order": "none"}, "notes_on_the_results": {"notes": ["On their own k-mesh, these sums have 0.46 states per eV and atom at the Fermi level."]}, "run_times": {"this_property": ["r²SCAN single point with band energies, 3 runs (8 atoms, 7×7×7 k-mesh): from 4 s (bands at 29 k-points) to 6 s (bands at 145 k-points) on 4 vCPUs (Intel Xeon), summing to 14 s.", "r²SCAN single point with band energies, 8 runs (8 atoms, 7×7×7 k-mesh): from 6 s (bands at 320 k-points) to 15 s (bands at 2,456 k-points) on 16 vCPUs, summing to 64 s.", "BoltzTraP2, band interpolation and Boltzmann transport, 6 runs (8 atoms, 6 bands): from 18 s (72 irreducible k-points) to 1.8 min (2,456 irreducible k-points) on 4 vCPUs (AMD EPYC), summing to 3.4 min.", "Together these used 32 vCPU-minutes."]}}